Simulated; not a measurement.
{"formula": "Ca5SnBr12", "space_group": "C2/m", "property": "refractive index and optical absorption", "method": {"name": "r²SCAN+rVV10 by independent particles, moved to HSE06's gap, without excitons, local fields, phonons or spin–orbit coupling", "program": "dft", "known_error": "In our tests on 54 crystals with direct gaps over 1.2 eV, it missed the refractive index measured below the gap by 3% on average, while Abbe numbers were about a quarter too high, and absorption near the edge was often only half the measured."}, "notes": ["Local fields would lower the index and the absorption most for light polarised perpendicular to its layers. In our tests on four layered semiconductors, that index less the one within the layers was 0.2 to 0.6 too high, so a large birefringence may be half the real one, and a small one many times too small or of the wrong sign.", "The onsets rest on HSE06's gap, which is too narrow in such halides, and leave out excitons, which lower a real edge and so take back part of that error. In our tests on five, that gap lay from 1.5 eV under the measured edge of absorption to 0.3 above it.", "Coordinates of k are in the reciprocal axes of the conventional cell.", "The remaining notes are on the crystal's structure and ground state.", "The gap of a halide in r²SCAN+rVV10 is typically 25 to 35% too narrow, by our tests."], "caution": "Some of these results are doubtful; see the notes after them.", "values": {"refractive_index_at_long_wavelengths": 1.88, "electronic_permittivity": 3.52, "refractive_index_at_589_nm": 1.93, "refractive_index_at_589_nm_by_polarisation": {"perpendicular to the ab plane": 1.89, "along a": 1.95, "along b": 1.95}, "birefringence_at_long_wavelengths": 0.051, "birefringence_at_589_nm": 0.056, "abbe_number": 22, "onset_of_direct_absorption_at_1_per_μm_eV": 4.16, "onset_above_band_gap_eV": 0.01, "onset_of_direct_absorption_at_10_per_μm_eV": 4.55, "direct_absorption_at_589_nm_per_μm": 0, "efficiency_of_an_ideal_solar_cell_0.5_μm_thick_by_direct_absorption_percent": 0.0}, "structure": {"cell": {"a": 7.356, "b": 12.742, "c": 12.708, "beta": 101.12}, "sites": [["Ca", "2a", 0, 0, 0], ["Ca", "4g", 0, 0.3335, 0], ["Ca", "4h", 0, 0.1667, 0.5], ["Sn", "2d", 0, 0.5, 0.5], ["Br", "4i", 0.1996, 0, 0.6272], ["Br", "4i", 0.3749, 0, 0.1246], ["Br", "8j", 0.1254, 0.1666, 0.8762], ["Br", "8j", 0.2138, 0.3286, 0.6273]], "relaxed_in": "r²SCAN+rVV10", "starting_structure": "a calculated one from the Alexandria database"}, "ground_state": {"method": "r²SCAN+rVV10", "program": "dft", "energy_above_hull_meV_per_atom": 7, "magnetic_order": "none"}, "notes_on_the_results": {"notes": ["Every transition is moved up by 0.51 eV, which makes the least direct gap 4.15 eV, as in HSE06. That is also its band gap. The calculated cell is nearly 3 copies of a smaller one, whose bands it folds together, so the least direct gap here may be an indirect gap of that smaller cell.", "The transition across r²SCAN+rVV10's least direct gap, at the zone-boundary point k = (0, 0, 0.5) in this cell's folded zone, is weak: its Kane energy 2|p|²/m is 0.98 eV, as a mean over polarisations. The first transition at that point whose mean Kane energy is 1 eV or more lies 0.72 eV higher.", "Some polarisation reaches 1 per μm at 4.15 eV, and at 4.69 eV all of them do, a spread of 0.54 eV. The first polarisation lies perpendicular to the ab plane and the last along b, 90° apart.", "Up to 11 eV, the mean ε₂, smoothed by 0.1 eV, has peaks of 4.7 at 4.8 eV, 4.7 at 6.3 eV, 4.7 at 6.8 eV and 5.1 at 8.6 eV.", "Spin–orbit coupling, which is left out, narrows the band gap by 0.07 eV, and may move the onsets by as much."]}, "run_times": {"this_property": ["HSE06 single point with band energies (18 atoms, 12 k-points, bands at 3 k-points): 32 s on 16 vCPUs (Intel Xeon).", "r²SCAN+rVV10 single point with independent-particle optics (18 atoms, 40 k-points, 20-point k-mesh for the optics, 200 bands, k·p interpolation between the k-points): 39 s on 16 vCPUs (Intel Xeon).", "r²SCAN+rVV10 single point with independent-particle optics (18 atoms, 40 k-points, 1 k-point for the optics, 73 empty bands): 14 s on 16 vCPUs (AMD EPYC).", "Together these used 23 vCPU-minutes."]}}